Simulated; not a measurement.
{"formula": "SmRhIn", "space_group": "P-62m", "property": "electric field gradients and quadrupole couplings", "method": {"name": "r²SCAN", "program": "our DFT code", "known_error": "In our tests on 74 crystals, 83 quadrupole couplings of various elements lay typically 10% from the measured ones, and within 25% four times in five, though small ones can be far off."}, "notes": ["The gradients are for atoms at rest. Vzz is the tensor's principal value of largest size. A coupling is the size of eQVzz/h, for the isotope's tabulated quadrupole moment Q (Stone, IAEA, INDC(NDS)-0833, 2021). A site's number counts its element's sites in the structure's order.", "Spin–orbit coupling is left out, which can move the gradients at and beside In. In our tests it moved some heavy elements' by next to nothing, and Bi's in Bi₂Se₃ by over half.", "In our tests on five metals of lanthanides with 4f in the core, each relaxed in both codes, our DFT code's and VASP's gradients at atoms other than the lanthanide and Pt differed by up to a quarter, and small ones and their asymmetries by more.", "Any hyperfine field from the 4f moments of Sm is left out.", "The remaining notes are on the crystal's structure and ground state.", "A real form can lie above another if it is made at high pressure or temperature. DFT can also misrank two forms, as r²SCAN puts rutile above anatase, and hcp Co above bcc.", "Sm is calculated as trivalent, with its 4f electrons held in the core, so their moment and levels are left out. Its PAW file is pslibrary's, regenerated with an added f projector that was set by agreement with VASP."], "caution": "Some of these results are doubtful; see the notes after them.", "values": {"sites": {"Sm": {"Vzz_1e21_V_per_m2": null}, "Rh1": {"Vzz_1e21_V_per_m2": 5.18, "asymmetry": 0.0}, "Rh2": {"Vzz_1e21_V_per_m2": 11.3, "asymmetry": 0.0}, "In": {"Vzz_1e21_V_per_m2": 2.47, "asymmetry": 0.71, "Vzz_axis": "at right angles to c", "isotope": "115In", "quadrupole_coupling_size_MHz": 46.0, "highest_NQR_line_MHz": 7.35}}}, "structure": {"cell": {"a": 7.541, "c": 3.983}, "sites": [["Sm", "3f", 0.4094, 0, 0], ["Rh", "1a", 0, 0, 0], ["Rh", "2d", "1/3", "2/3", 0.5], ["In", "3g", 0.7477, 0, 0.5]], "relaxed_in": "r²SCAN", "starting_structure": "a measured one from the Crystallography Open Database"}, "ground_state": {"method": "r²SCAN", "program": "our DFT code", "energy_above_hull_meV_per_atom": 6, "magnetic_order_without_4f_moments": "none"}, "notes_on_the_results": {"notes": ["In 10²¹ V/m², Vzz comes out as −3.94 (asymmetry 0.70) at Sm. That isn't given as a value, since the 4f electrons are frozen as a round shell, which leaves out their own gradient.", "At In, a coarser mesh of k-points changes the gradient by 5%.", "By Löwdin's projections, In's p orbital along the axis of Vzz holds 0.72 electrons, and the two across it 0.73 each on average. These counts move charge from anions to cations, so they compare only between sites with like neighbours, and to about 0.03 electron. In our tests an imbalance of under 0.2 electron followed the gradient poorly.", "At Rh1 and Rh2, a coarser mesh of k-points may change the gradient by up to a quarter, or by 0.04 × 10²¹ V/m² where it is small.", "The remaining notes are on the crystal's structure and ground state.", "The crystal lies 6 meV per atom above another structure of this formula, one built by analogy with a form of LuRhIn, in space group Pnma."]}, "run_times": {"this_property": ["Our DFT code, r²SCAN single point with electric field gradients (9 atoms, 2,541 k-points): 17 s on 16 vCPUs (AMD EPYC).", "Our DFT code, r²SCAN single point with electric field gradients (9 atoms, 1,296 k-points): 46 s on 4 vCPUs (AMD EPYC).", "Our DFT code, r²SCAN single point (9 atoms, 637 k-points): 26 s on 4 vCPUs (AMD EPYC).", "Together these used 9.3 vCPU-minutes."]}}